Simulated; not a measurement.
{"conductor": "TiSi2 (C54)", "space_group": "Fddd", "grain_boundary": "asymmetric 82° boundary (-1 3 -2)/(-1 0 1)", "guest": "Ti in place of Si", "series": ["Ti in place of Si at the asymmetric 82° boundary (-1 3 -2)/(-1 0 1) of TiSi2 (C54)", "4.97 guests per nm² at the asymmetric 82° boundary (-1 3 -2)/(-1 0 1) of TiSi2 (C54)"], "method_of_the_energies": "Plane-wave PAW DFT in our DFT code, at 0 K, without vibrations or spin–orbit coupling. The periodic cell has 180 atoms, and two boundaries about 16 Å apart, which an inversion makes alike. r²SCAN relaxed its atoms (to 0.015 eV/Å, on a coarser mesh, and without the program's test for saddles) and its third vector. The energies are single points on a mesh of 24 k-points in the whole zone, in a single layer along the normal, with a Gaussian smearing of 0.15 eV extrapolated to none, and with the search for lower electronic states on. Those in PBEsol and RPBE are on r²SCAN's structures, scaled evenly to each method's own bulk volume. The plane waves fade out smoothly around 450 eV in r²SCAN, 450 eV in PBEsol and 450 eV in RPBE. The segregation energy is the mean cost of moving a guest to the boundary from the perfect crystal, so a negative one favours the boundary. In the perfect crystal the guest is the same antisite, which needn't be the way in which the crystal takes up that excess. That cell is fixed, and has 144 sites and 66 k-points. Any of the host's formula units that are gained or lost count at the bulk's energy. The clean boundary has the same cutoffs and k-points.", "method_of_the_resistance": "Landauer transmission at zero bias between two semi-infinite perfect crystals, from plane-wave PAW DFT in our DFT code, in r²SCAN, PBEsol and LAK (the meta-GGA of Lebeda, Aschebrock and Kümmel), all on one structure. The junction's potential comes from a slab of 258 atoms, with about 15 Å or more of each crystal, k-points that span 38 Å or more, a Gaussian smearing of 0.1 eV and no search for lower electronic states. Each crystal's potential comes from a bulk run of its own. The plane waves fade out smoothly around 360 eV in r²SCAN, 330 eV in PBEsol and 570 eV in LAK. The conductance per area, G, is averaged over the electrons' energies at 300 K, with the atoms at rest, and is summed over 62 inequivalent k-points in r²SCAN, on a fixed mesh of 12×10. With G₁ and G₂ the perfect crystals' ballistic conductances, the specific resistance is 1/G − (1/G₁ + 1/G₂)/2, a formula that takes the arriving electrons' directions to be randomised. 1 fΩ m² is 10⁻¹⁵ Ω m². The junction is one boundary of the periodic cell, cut midway to the next on each side, and not relaxed again. The program's second, refined self-consistent run was left out.", "structure_found_by": "The clean boundary is the lowest that r²SCAN relaxed after a search on learned potentials. Each of its repeats was given 4 guests. 4 independent searches, and one more from their best, made 13,913 trials on the learned PET-MAD-XS, many with annealing, that varied the guests' places and the host's atoms. The learned PET-MAD ranked the best, and another learned potential annealed the lowest again. r²SCAN relaxed 15 candidates, and this is the lowest that ended soundly, as the relaxation's mesh ranked them. No larger repeat was tried, and the search kept the boundary to a layer about 10 Å thick. The host could rebuild, so the added resistance includes any change of the host's own form, and the segregation energy any gain that the clean boundary's search had missed. A guest here is one more Ti atom and one Si atom fewer, on no fixed site.", "tests": "For three lone O and C atoms at such boundaries in Ru and Cu, finer meshes at the boundary changed the segregation energy by at most 0.025 eV (2.5%). A finer sum over k-points, with 15 Å of each crystal in place of 11, changed the added resistance by at most 3% of itself. Thicker grains weren't tested with a guest. Without one, grains about 1.7 times as thick changed the resistance by 7% in MoSi2, by 4% in Cu and by under 2% in seven other conductors. On 15 ordered grain boundaries in 11 conductors, 25 Å of each crystal in the slab changed the resistance by at most 0.5%. As a second code, SIESTA with TBtrans repeated 21 of our smaller general boundaries and faults in PBEsol, on the same structures and by the same formula. Of those, 9 had guests, and all were drawn at random. Our DFT code's whole resistance differed from SIESTA's by a median 0.9%, and by at most 19%.", "lab_check": "We found no usable measurement of what a known amount of an impurity adds to a boundary's resistance. On elemental metals' clean boundaries this method missed its lab check, as in earlier studies, since real polycrystals resisted up to several times as much. These energies haven't been compared with measurements.", "geometry": {"chosen": "At random, from the boundaries with unlike planes on the two sides that fit a small periodic cell, are turned by over 15° and lie over 10° from a symmetric one. It stands for a general boundary, but isn't a draw from a real film's.", "lower grain": {"plane": "(-1 3 -2)", "along_x": "[-3 -1 0]"}, "upper grain": {"plane": "(-1 0 1)", "along_x": "[0 -1 0]"}, "disorientation_deg": 82, "that_smallest_equivalent_rotation's_axis_from_the_boundary's_normal_deg": 90, "largest_strain_of_either_grain_in_the_plane_percent": 0.24, "r²SCAN_lattice_constants_A": [4.779, 8.228, 8.521]}, "doubts": ["The added resistance includes any change of the host's own form, which wasn't told apart from the guests' effect.", "Some of these results are doubtful; see the notes after them."], "guests_per_nm2": 4.97, "Ti_atoms_beyond_the_formula's_per_nm2": 7.5, "segregation_energy_eV": {"r²SCAN": -1.35, "PBEsol": -1.28, "RPBE": -1.22}, "resistance": {"r²SCAN": {"specific_resistance_fOhm_m2": 2.29, "conductance_per_fOhm_m2": 0.259, "perfect_crystal's_ballistic_conductance_per_fOhm_m2": {"lower grain": 0.629, "upper grain": 0.645}, "percent_of_channels_reflected": {"lower grain": 58.8, "upper grain": 59.8}, "percent_that_must_reflect_for_want_of_a_channel_at_the_same_wavevector_of_this_cell": {"lower grain": 8.0, "upper grain": 10.0}, "change_in_the_resistance_on_every_other_k_point_percent": 0.1}, "PBEsol": {"specific_resistance_fOhm_m2": 2.27, "conductance_per_fOhm_m2": 0.2605, "perfect_crystal's_ballistic_conductance_per_fOhm_m2": {"lower grain": 0.629, "upper grain": 0.645}, "percent_of_channels_reflected": {"lower grain": 58.6, "upper grain": 59.6}, "percent_that_must_reflect_for_want_of_a_channel_at_the_same_wavevector_of_this_cell": {"lower grain": 7.0, "upper grain": 10.0}, "change_in_the_resistance_on_every_other_k_point_percent": 0.1}, "LAK": {"specific_resistance_fOhm_m2": 2.27, "conductance_per_fOhm_m2": 0.2613, "perfect_crystal's_ballistic_conductance_per_fOhm_m2": {"lower grain": 0.634, "upper grain": 0.649}, "percent_of_channels_reflected": {"lower grain": 58.8, "upper grain": 59.7}, "percent_that_must_reflect_for_want_of_a_channel_at_the_same_wavevector_of_this_cell": {"lower grain": 8.0, "upper grain": 10.0}, "change_in_the_resistance_on_every_other_k_point_percent": 0.1}}, "its_range_across_methods_as_percent_of_their_mean": 1.0, "resistivity_that_one_such_boundary_across_a_line_every_10_nm_would_add_uOhm_cm": {"r²SCAN": 22.9, "PBEsol": 22.7, "LAK": 22.7}, "the_clean_boundary": {"r²SCAN_energy_J_m2": 1.03, "specific_resistance_fOhm_m2": {"r²SCAN": 2.01, "PBEsol": 2.01, "LAK": 1.97}}, "added_resistance": {"fOhm_m2": {"r²SCAN": 0.28, "PBEsol": 0.26, "LAK": 0.29}, "as_percent_of_the_clean": {"r²SCAN": 14.0, "PBEsol": 12.8, "LAK": 14.9}, "agreement": "Every method has the resistance rise.", "fOhm_m2_on_every_other_k_point": {"r²SCAN": 0.23, "PBEsol": 0.2, "LAK": 0.24}}, "the_boundary": {"about": "In r²SCAN, against the perfect crystal with as many atoms, so that the excess volume and the changes in pairs include the change of composition. An atom is disturbed if its dozen or so nearest neighbours lie, as a root mean square, over 0.25 Å from their places on either side, where one of the wrong element counts as missing. A guest's neighbours reach to 1.25 times its shortest bond to another element, allowing for the atoms' sizes.", "the_guest_in_the_bulk": {"sort": "in an atom's place", "neighbours_A": [["Si", 2.6], ["Si", 2.6], ["Ti", 2.62], ["Ti", 2.62], ["Si", 2.71], ["Si", 2.71], ["Si", 2.74], ["Ti", 2.77], ["Ti", 2.82], ["Ti", 2.82], ["Si", 3.05], ["Si", 3.05], ["Si", 3.19], ["Si", 3.19]], "Voronoi_volume_A3": 14.4, "Bader_charge_e": 1.01}, "with_the_guests": {"repeat's_area_A2": 80.5, "excess_volume_A3_per_A2": 0.28, "disturbed_atoms_per_nm2": 50.9, "thickness_of_their_layer_A": 8.3, "change_in_pairs_within_2.99_A_per_nm2": {"Si–Si": -28.6, "Si–Ti": 1.2, "Ti–Ti": 21.1}, "shortest_distances_A": {"Si–Si": {"here": 2.41, "in_the_bulk": 2.52}, "Si–Ti": {"here": 2.48, "in_the_bulk": 2.55}, "Ti–Ti": {"here": 2.62, "in_the_bulk": 3.19}}, "roomiest_hole's_distance_to_its_atoms_A": {"here": 2.07, "in_the_bulk": 1.74}}, "clean": {"repeat's_area_A2": 80.5, "excess_volume_A3_per_A2": 0.04, "disturbed_atoms_per_nm2": 29.8, "thickness_of_their_layer_A": 3.9, "change_in_pairs_within_2.99_A_per_nm2": {"Si–Si": 1.2, "Si–Ti": -9.9, "Ti–Ti": 3.7}, "shortest_distances_A": {"Si–Si": {"here": 2.42, "in_the_bulk": 2.52}, "Si–Ti": {"here": 2.44, "in_the_bulk": 2.55}, "Ti–Ti": {"here": 2.93, "in_the_bulk": 3.19}}, "roomiest_hole's_distance_to_its_atoms_A": {"here": 2.03, "in_the_bulk": 1.74}}}, "structure": {"repeat_in_the_plane_A": [[8.2465, 0.0, 0.0], [0.0123, 9.7648, 0.0]], "lower_crystal": {"fills_the_heights_below_A": 0.0, "vectors_A": [[-8.2465, 0.0, 0.0], [-0.0123, -9.7648, 0.0], [-2.0619, -4.3021, 1.0387]], "atoms_A": [["Ti", 4.113, 2.21, -2.596], ["Ti", 6.173, -0.23, -2.598], ["Si", 8.894, -3.237, -3.609], ["Si", 7.565, -2.105, -1.584], ["Si", 7.552, -1.406, -4.701], ["Si", 4.793, 0.945, -0.493]]}, "atoms_between_A": [["Si", 3.469, 8.806, 0.443], ["Si", 5.532, 6.33, 0.449], ["Ti", 0.022, 6.364, 0.471], ["Si", 0.697, 8.812, 0.479], ["Ti", 6.199, 8.793, 0.485], ["Si", 2.746, 6.378, 0.508], ["Si", 3.453, 2.103, 1.545], ["Si", 1.402, 4.548, 1.602], ["Ti", 6.174, 2.141, 1.614], ["Si", 0.684, 2.138, 1.631], ["Si", 6.881, 4.588, 1.637], ["Ti", 4.134, 4.551, 1.648], ["Si", 7.592, 0.212, 2.453], ["Si", 1.407, 7.503, 2.508], ["Ti", 4.165, 7.504, 2.519], ["Si", 6.887, 7.515, 2.563], ["Ti", 2.064, 0.214, 2.566], ["Si", 4.772, 0.206, 2.567], ["Si", 7.602, 3.333, 3.664], ["Si", 5.534, 5.699, 3.692], ["Ti", 2.106, 3.286, 3.709], ["Ti", 0.033, 5.752, 3.794], ["Si", 4.821, 3.306, 3.809], ["Si", 2.683, 5.852, 3.845], ["Ti", 6.239, 1.323, 4.487], ["Si", 5.628, 8.597, 4.505], ["Ti", 0.047, 8.723, 4.506], ["Si", 2.714, 8.503, 4.573], ["Si", 3.43, 1.19, 4.586], ["Si", 0.661, 1.417, 4.672], ["Si", 3.346, 4.482, 5.714], ["Ti", 4.34, 6.834, 5.864], ["Ti", 6.184, 4.611, 5.905], ["Si", 7.041, 7.111, 6.044], ["Si", 0.702, 4.569, 6.194], ["Ti", 1.541, 7.056, 6.431], ["Ti", 4.711, 2.387, 6.476], ["Ti", 4.161, 9.444, 6.537], ["Si", 1.245, 9.662, 6.567], ["Si", 6.804, 0.008, 6.575], ["Si", 7.476, 2.466, 6.606], ["Ti", 1.965, 2.334, 6.797], ["Ti", 2.643, 4.967, 8.164], ["Si", 3.514, 7.469, 8.292], ["Si", 5.299, 5.798, 8.406], ["Ti", 7.946, 5.909, 8.455], ["Ti", 6.114, 8.286, 8.585], ["Si", 0.541, 8.28, 8.598], ["Ti", 2.645, 0.173, 8.624], ["Si", 0.486, 3.457, 8.639], ["Ti", 8.054, 1.007, 8.661], ["Si", 5.367, 0.942, 8.662], ["Ti", 6.113, 3.426, 8.724], ["Si", 3.623, 2.684, 8.755], ["Ti", 2.102, 7.191, 10.545], ["Si", 1.358, 4.785, 10.589], ["Ti", 1.98, 2.284, 10.637], ["Ti", 4.102, 4.633, 10.658], ["Si", 7.52, 7.141, 10.664], ["Si", 4.847, 7.082, 10.685], ["Si", 6.878, 4.73, 10.695], ["Si", 6.888, 9.563, 10.714], ["Si", 1.288, 9.605, 10.73], ["Si", 7.45, 2.272, 10.743], ["Ti", 4.121, 9.502, 10.754], ["Si", 4.815, 2.204, 10.834], ["Si", 0.722, 6.004, 12.733], ["Si", 3.385, 5.954, 12.741], ["Si", 2.752, 3.527, 12.746], ["Ti", 8.221, 8.427, 12.746], ["Ti", 8.236, 3.571, 12.748], ["Si", 2.747, 8.386, 12.769], ["Ti", 6.178, 5.979, 12.772], ["Si", 3.323, 1.073, 12.784], ["Si", 5.433, 8.404, 12.788], ["Si", 0.683, 1.114, 12.79], ["Ti", 6.148, 1.08, 12.798], ["Si", 5.444, 3.55, 12.817], ["Ti", 2.031, 4.813, 14.831], ["Si", 1.303, 7.248, 14.843], ["Ti", 4.086, 7.239, 14.843], ["Ti", 4.087, 2.365, 14.847], ["Si", 7.505, 4.811, 14.851], ["Ti", 2.028, 9.688, 14.851], ["Si", 7.499, 9.681, 14.857], ["Si", 4.808, 4.809, 14.858], ["Si", 6.876, 7.246, 14.858], ["Si", 1.309, 2.374, 14.86], ["Si", 6.881, 2.366, 14.862], ["Si", 4.815, 9.685, 14.862]], "upper_crystal": {"fills_the_heights_above_A": 15.891, "vectors_A": [[0.0062, 4.8824, 0.0], [-8.2465, 0.0, 0.0], [4.1222, -1.1683, 2.0842]], "atoms_A": [["Ti", 6.154, 3.64, 16.934], ["Ti", 8.212, 1.2, 16.933], ["Si", 11.612, -1.242, 16.934], ["Si", 8.931, -1.242, 16.933], ["Si", 10.995, 1.199, 16.933], ["Si", 5.429, 1.199, 16.933]]}}, "notes_on_the_results": {"doubts": ["Fewer than two of the independent searches ended on a form that r²SCAN puts within 0.03 J/m² of this one, so a lower one may well exist.", "Moments lower the cell with its guests by 0.02 eV in r²SCAN (with up to 0.3 μB). Not every method gains by them, so they may be a functional's error. The energy takes that state, unrelaxed, but the structure and the resistance are those of the higher state without spin."]}, "run_times": ["search for the boundary's low forms, on the learned potentials PET-MAD-XS and PET-MAD, 5 runs: 5,447 to 5,485 s each on 32 vCPUs (AMD EPYC).", "anneals by molecular dynamics, and relaxations with a learned potential, and not DFT (180 atoms): 610 s on one shared H100.", "r²SCAN relaxation of a form of the boundary, in our DFT code, 15 runs (180 atoms): 12 to 20 s each on one H100.", "r²SCAN relaxation of the guest in the perfect crystal, in our DFT code (144 atoms): 14 s on one H100.", "r²SCAN single point of the perfect supercell, in our DFT code (144 atoms): 38 s on 16 vCPUs (AMD EPYC).", "r²SCAN single point of the guest in the perfect crystal, in our DFT code (144 atoms): 55 s on one H100.", "r²SCAN single point of the perfect supercell, in our DFT code (144 atoms): 354 s on 32 vCPUs (AMD EPYC).", "PBEsol relaxation of the bulk, in our DFT code (6 atoms): 30 s on 16 vCPUs (AMD EPYC).", "PBEsol single point of the guest in the perfect crystal, in our DFT code (144 atoms): 31 s on one H100.", "PBEsol single point of the perfect supercell, in our DFT code (144 atoms): 306 s on 32 vCPUs (Intel Xeon).", "RPBE relaxation of the bulk, in our DFT code (6 atoms): 29 s on 16 vCPUs (AMD EPYC).", "RPBE single point of the guest in the perfect crystal, in our DFT code (144 atoms): 34 s on one H100.", "RPBE single point of the perfect supercell, in our DFT code (144 atoms): 23 s on one H100.", "r²SCAN single point of the bicrystal with its guests, in our DFT code (180 atoms): 74 s on one H100.", "r²SCAN single points of the grains' perfect crystals, in our DFT code (6 atoms): 16 s on one H200.", "PBEsol single point of the bicrystal with its guests, in our DFT code (180 atoms): 24 s on one H100.", "PBEsol single points of the grains' perfect crystals, in our DFT code (6 atoms): 14 s on one H200.", "RPBE single point of the bicrystal with its guests, in our DFT code (180 atoms): 27 s on one H100.", "RPBE single points of the grains' perfect crystals, in our DFT code (6 atoms): 15 s on one H200.", "r²SCAN single point of the bicrystal, in our DFT code (180 atoms): 30 s on one H200.", "PBEsol single point of the bicrystal, in our DFT code (180 atoms): 22 s on one H200.", "RPBE single point of the bicrystal, in our DFT code (180 atoms): 23 s on one H200.", "r²SCAN transmission in our DFT code, 2 runs (258 atoms): 64 to 66 s each on one H100.", "PBEsol transmission in our DFT code, 2 runs (258 atoms): 64 to 71 s each on one H100.", "LAK transmission in our DFT code, 2 runs (258 atoms): 111 to 135 s each on one H100."]}